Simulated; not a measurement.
{"material": "Rh(001) on NbN(001) (rock salt structure)", "family": "metal films on conducting carbides and nitrides", "design": {"metal": "Rh(001)", "substrate": "NbN(001)"}, "interface": "Rh(001) on NbN(001) (rock salt structure)", "metal_structure": "fcc", "model": "A clean film on a clean face, at 0 K. It is strained to a common cell with at least six of its atoms to a layer, and never to a smaller one or a multiple of that, even where the two lattices match, so it usually meets the face at many different sites. The work of adhesion is the work to part them, or twice the metal's surface energy if that is less. The contact angle follows from it by the Young–Dupré equation.", "method": "r²SCAN+rVV10 with PAW at 450 eV, in the DFT code. The learned potential PET-MAD searched for the face's reconstruction and the film's placing, and DFT relaxed the lowest that it found, with the ceramic's lower half held and the film's outer layers rigid. There is no dipole correction. Each material's crystal and surface energy, and an insulator's band edges, were calculated once beforehand, and aren't among this design's timed runs.", "check_against_measurements": {"summary": "The work of adhesion was compared with published wetting, mostly read at second hand (Samsonov 1980, Xiao 1996, Nicholas 1998, Frage 2002, and others). Nearly all is of liquid drops, whose works were divided by 0.78, the median ratio of the liquids' measured tensions to the calculated surface energies. Only six pairs on these crystals were scored, too few for a verdict. Changes between Ag, Cu, Co and Ni on TiN were 0.89 J/m² off, against 1.68 for predicting none. The one change of substrate was 2.7 J/m² off, against a single doubtful angle for Co on ZrN, so the least change is supported only for a change of metal. On TiN and TiC, Ag, Cu, Co and Sn came out 0.5 to 1.2 J/m² too high. Pairs that reacted in the laboratory or were disputed were left out, though some are allowed here, such as Co on TiC. The angle was not scored, and the height is unchecked. Those six are all on the rock salt structure. Two that were found later, Cu on Mo₂C and Ag on Ti₂SnC, were missed by 0.1 and 0.2 J/m². The second was calculated to wet fully, so its value is just twice silver's surface energy. The other structures are unchecked, as are films of Sb, Bi and compounds.", "properties": {"work of adhesion": {"bar": "missed, with an error in a change of 1.30 J/m² where at most 0.45 was allowed, on 4 independent changes where 8 were needed", "least_change_taken_as_resolved": "1.5 J/m²"}}}, "work_of_adhesion_J_per_m2": 3.77, "work_to_part_J_per_m2": 3.77, "work_to_part_before_sides_relax_J_per_m2": 6.63, "work_to_part_by_PET_MAD_J_per_m2": 2.85, "given_back_as_sides_relax_J_per_m2": {"film": 0.19, "ceramic": 2.67}, "contact_angle_degrees": 77, "metal_surface_energy_J_per_m2": 3.08, "ceramic_surface_energy_mean_of_both_faces_J_per_m2": 1.52, "first_layer_above_highest_ceramic_atom_angstrom": 2.0, "first_layer_to_nearest_ceramic_atom": {"Rh–N": {"least_angstrom": 2.24, "mean_angstrom": 2.93, "film_atoms": 13, "film_atoms_near_the_least": 1, "near_means_within_angstrom": 0.35}, "Rh–Nb": {"least_angstrom": 2.32, "mean_angstrom": 2.5, "film_atoms": 13, "film_atoms_near_the_least": 12, "near_means_within_angstrom": 0.35}}, "in_the_top_angstrom_of_a_cell_of_the_bare_face": "1 N and 1 Nb", "area_angstrom2": 96.9, "film_principal_strains": [0.0194, 0.0194], "angle_as_laid_between_film_shortest_in_plane_bond_and_face_shortest_repeat_degrees": 37.9, "k_mesh": [3, 3, 1], "structure_relaxed_by_PET_MAD": {"cell_angstrom": [[3.113, 9.34, 0.0], [-9.34, 3.113, 0.0], [0.0, 0.0, 25.937]], "elements": ["N", "N", "N", "N", "N", "N", "N", "N", "N", "N", "Nb", "Nb", "Nb", "Nb", "Nb", "Nb", "Nb", "Nb", "Nb", "Nb", "N", "N", "N", "N", "N", "N", "N", "N", "N", "N", "Nb", "Nb", "Nb", "Nb", "Nb", "Nb", "Nb", "Nb", "Nb", "Nb", "N", "N", "N", "N", "N", "N", "N", "N", "N", "N", "Nb", "Nb", "Nb", "Nb", "Nb", "Nb", "Nb", "Nb", "Nb", "Nb", "N", "N", "N", "N", "N", "N", "N", "N", "N", "N", "Nb", "Nb", "Nb", "Nb", "Nb", "Nb", "Nb", "Nb", "Nb", "Nb", "Rh", "Rh", "Rh", "Rh", "Rh", "Rh", "Rh", "Rh", "Rh", "Rh", "Rh", "Rh", "Rh", "Rh", "Rh", "Rh", "Rh", "Rh", "Rh", "Rh", "Rh", "Rh", "Rh", "Rh", "Rh", "Rh", "Rh", "Rh", "Rh", "Rh", "Rh", "Rh", "Rh", "Rh", "Rh", "Rh", "Rh", "Rh", "Rh", "Rh", "Rh", "Rh", "Rh", "Rh", "Rh", "Rh", "Rh", "Rh", "Rh", "Rh", "Rh", "Rh"], "positions_angstrom": [[-4.687, 4.677, 5.5], [-4.687, 7.791, 5.5], [-4.687, 10.904, 5.5], [-1.573, 4.677, 5.5], [-1.573, 7.791, 5.5], [-4.687, 1.564, 5.5], [-7.8, 4.677, 5.5], [1.54, 4.677, 5.5], [1.54, 7.791, 5.5], [-1.574, 1.564, 5.5], [-6.245, 3.12, 5.794], [-6.245, 6.233, 5.794], [-6.245, 9.346, 5.794], [-3.132, 3.12, 5.794], [-3.132, 6.233, 5.794], [-3.132, 9.346, 5.794], [-0.018, 0.006, 5.794], [-0.018, 3.12, 5.794], [-0.018, 6.233, 5.794], [-0.018, 9.346, 5.794], [-6.227, 3.114, 7.846], [-6.227, 6.227, 7.846], [-6.227, 9.34, 7.846], [-3.113, 3.114, 7.846], [-3.113, 6.227, 7.846], [-3.114, 9.34, 7.846], [-0.0, 0.0, 7.846], [-0.0, 3.114, 7.846], [-0.0, 6.227, 7.846], [-0.0, 9.34, 7.846], [-4.67, 4.67, 7.847], [-4.67, 7.784, 7.847], [-4.67, 10.897, 7.847], [-1.557, 4.67, 7.847], [-1.557, 7.784, 7.847], [-4.67, 1.557, 7.847], [-7.784, 4.67, 7.847], [1.557, 4.67, 7.847], [1.557, 7.784, 7.847], [-1.557, 1.557, 7.847], [-4.73, 4.62, 10.13], [-4.616, 7.837, 10.124], [-4.749, 10.844, 10.14], [-1.49, 4.734, 10.151], [-1.611, 7.746, 10.129], [-4.624, 1.635, 10.144], [-7.743, 4.724, 10.141], [1.498, 4.61, 10.148], [1.601, 7.851, 10.13], [-1.618, 1.526, 10.143], [-6.318, 3.052, 10.034], [-6.178, 6.281, 10.047], [-6.306, 9.266, 10.033], [-3.038, 3.206, 10.046], [-3.162, 6.166, 10.03], [-3.062, 9.425, 10.0], [0.036, 0.084, 10.056], [-0.058, 3.056, 10.086], [0.073, 6.287, 10.044], [-0.071, 9.313, 10.034], [-6.279, 3.075, 12.127], [-6.178, 6.216, 12.137], [-6.239, 9.285, 12.143], [-3.107, 3.179, 12.133], [-3.1, 6.252, 12.156], [-3.135, 9.355, 12.25], [-9.366, 3.117, 12.138], [-0.005, 3.1, 12.156], [0.04, 6.285, 12.131], [-0.058, 9.367, 12.133], [-4.668, 4.664, 12.604], [-4.663, 7.759, 12.585], [-4.737, 10.877, 12.593], [-1.517, 4.729, 12.717], [-1.539, 7.809, 12.566], [-4.681, 1.616, 12.566], [-7.791, 4.63, 12.754], [-7.761, 7.744, 12.706], [1.545, 7.815, 12.622], [-1.607, 1.591, 12.764], [-12.291, 12.588, 14.429], [-14.005, 14.774, 14.853], [-6.843, 9.924, 14.73], [-8.427, 12.099, 14.777], [-10.105, 14.233, 14.832], [-11.866, 16.432, 14.784], [-13.563, 18.563, 14.829], [-6.321, 13.778, 14.862], [-7.988, 15.872, 14.863], [-9.671, 17.991, 14.7], [-14.524, 10.878, 14.868], [-5.889, 17.555, 14.834], [-10.639, 10.352, 14.851], [-12.568, 10.65, 16.658], [-14.209, 12.805, 16.67], [-7.06, 8.034, 16.737], [-8.716, 10.146, 16.694], [-10.426, 12.312, 16.652], [-12.077, 14.442, 16.661], [-13.74, 16.631, 16.756], [-6.586, 11.84, 16.69], [-8.257, 13.975, 16.762], [-9.921, 16.168, 16.682], [-11.619, 18.294, 16.689], [-6.094, 15.669, 16.714], [-7.796, 17.827, 16.744], [-12.323, 12.556, 18.542], [-13.999, 14.711, 18.542], [-6.814, 9.921, 18.542], [-8.491, 12.076, 18.542], [-10.167, 14.232, 18.542], [-11.844, 16.387, 18.542], [-13.52, 18.543, 18.542], [-6.335, 13.753, 18.542], [-8.012, 15.908, 18.542], [-9.688, 18.064, 18.542], [-14.478, 10.879, 18.542], [-5.856, 17.585, 18.542], [-10.646, 10.4, 18.542], [-12.562, 10.64, 20.437], [-14.238, 12.795, 20.437], [-7.054, 8.005, 20.437], [-8.73, 10.16, 20.437], [-10.407, 12.316, 20.437], [-12.083, 14.472, 20.437], [-13.76, 16.627, 20.437], [-6.575, 11.837, 20.437], [-8.251, 13.992, 20.437], [-9.928, 16.148, 20.437], [-11.604, 18.303, 20.437], [-6.096, 15.669, 20.437], [-7.772, 17.824, 20.437]]}, "structure_relaxed_by_DFT": {"cell_angstrom": [[3.113, 9.34, 0.0], [-9.34, 3.113, 0.0], [0.0, 0.0, 25.937]], "elements": ["N", "N", "N", "N", "N", "N", "N", "N", "N", "N", "Nb", "Nb", "Nb", "Nb", "Nb", "Nb", "Nb", "Nb", "Nb", "Nb", "N", "N", "N", "N", "N", "N", "N", "N", "N", "N", "Nb", "Nb", "Nb", "Nb", "Nb", "Nb", "Nb", "Nb", "Nb", "Nb", "N", "N", "N", "N", "N", "N", "N", "N", "N", "N", "Nb", "Nb", "Nb", "Nb", "Nb", "Nb", "Nb", "Nb", "Nb", "Nb", "N", "N", "N", "N", "N", "N", "N", "N", "N", "N", "Nb", "Nb", "Nb", "Nb", "Nb", "Nb", "Nb", "Nb", "Nb", "Nb", "Rh", "Rh", "Rh", "Rh", "Rh", "Rh", "Rh", "Rh", "Rh", "Rh", "Rh", "Rh", "Rh", "Rh", "Rh", "Rh", "Rh", "Rh", "Rh", "Rh", "Rh", "Rh", "Rh", "Rh", "Rh", "Rh", "Rh", "Rh", "Rh", "Rh", "Rh", "Rh", "Rh", "Rh", "Rh", "Rh", "Rh", "Rh", "Rh", "Rh", "Rh", "Rh", "Rh", "Rh", "Rh", "Rh", "Rh", "Rh", "Rh", "Rh", "Rh", "Rh"], "positions_angstrom": [[-4.687, 4.677, 5.5], [-4.687, 7.791, 5.5], [-4.687, 10.904, 5.5], [-1.573, 4.677, 5.5], [-1.573, 7.791, 5.5], [-4.687, 1.564, 5.5], [-7.8, 4.677, 5.5], [1.54, 4.677, 5.5], [1.54, 7.791, 5.5], [-1.574, 1.564, 5.5], [-6.245, 3.12, 5.794], [-6.245, 6.233, 5.794], [-6.245, 9.346, 5.794], [-3.132, 3.12, 5.794], [-3.132, 6.233, 5.794], [-3.132, 9.346, 5.794], [-0.018, 0.006, 5.794], [-0.018, 3.12, 5.794], [-0.018, 6.233, 5.794], [-0.018, 9.346, 5.794], [-6.227, 3.114, 7.846], [-6.227, 6.227, 7.846], [-6.227, 9.34, 7.846], [-3.113, 3.114, 7.846], [-3.113, 6.227, 7.846], [-3.114, 9.34, 7.846], [0.0, 0.0, 7.846], [0.0, 3.114, 7.846], [0.0, 6.227, 7.846], [0.0, 9.34, 7.846], [-4.67, 4.67, 7.847], [-4.67, 7.784, 7.847], [-4.67, 10.897, 7.847], [-1.557, 4.67, 7.847], [-1.557, 7.784, 7.847], [-4.67, 1.557, 7.847], [-7.784, 4.67, 7.847], [1.557, 4.67, 7.847], [1.557, 7.784, 7.847], [-1.557, 1.557, 7.847], [-4.765, 4.668, 10.131], [-4.59, 7.789, 10.087], [-4.698, 10.816, 10.104], [-1.442, 4.684, 10.152], [-1.541, 7.696, 10.104], [-4.68, 1.7, 10.124], [-7.746, 4.724, 10.164], [1.514, 4.61, 10.172], [1.564, 7.852, 10.117], [-1.623, 1.559, 10.124], [-6.377, 3.106, 10.022], [-6.219, 6.332, 10.032], [-6.287, 9.272, 10.006], [-3.094, 3.267, 10.03], [-3.092, 6.091, 10.016], [-2.963, 9.354, 10.016], [0.043, 0.06, 10.027], [-0.018, 3.017, 10.084], [0.125, 6.221, 10.03], [-0.151, 9.383, 10.011], [-6.306, 3.078, 12.096], [-6.19, 6.211, 12.101], [-6.2, 9.274, 12.086], [-3.106, 3.194, 12.094], [-3.045, 6.253, 12.099], [-3.118, 9.345, 12.198], [-9.371, 3.115, 12.089], [0.012, 3.093, 12.126], [0.068, 6.256, 12.099], [-0.059, 9.41, 12.09], [-4.665, 4.683, 12.562], [-4.636, 7.754, 12.555], [-4.718, 10.858, 12.56], [-1.522, 4.748, 12.701], [-1.521, 7.799, 12.557], [-4.696, 1.605, 12.544], [-7.781, 4.613, 12.736], [-7.709, 7.779, 12.706], [1.563, 7.811, 12.555], [-1.631, 1.574, 12.723], [-12.329, 12.589, 14.426], [-14.039, 14.744, 14.804], [-6.899, 9.892, 14.668], [-8.453, 12.07, 14.7], [-10.13, 14.202, 14.792], [-11.9, 16.405, 14.704], [-13.596, 18.544, 14.796], [-6.346, 13.753, 14.811], [-8.019, 15.841, 14.816], [-9.713, 17.955, 14.668], [-14.555, 10.853, 14.798], [-5.931, 17.521, 14.8], [-10.684, 10.323, 14.798], [-12.602, 10.626, 16.599], [-14.248, 12.771, 16.603], [-7.095, 8.012, 16.669], [-8.746, 10.12, 16.622], [-10.454, 12.289, 16.597], [-12.116, 14.419, 16.601], [-13.768, 16.612, 16.682], [-6.62, 11.815, 16.626], [-8.279, 13.94, 16.687], [-9.953, 16.136, 16.623], [-11.648, 18.264, 16.622], [-6.129, 15.641, 16.665], [-7.837, 17.794, 16.674], [-12.356, 12.529, 18.478], [-14.032, 14.684, 18.478], [-6.847, 9.894, 18.478], [-8.524, 12.05, 18.478], [-10.2, 14.205, 18.478], [-11.876, 16.361, 18.478], [-13.553, 18.516, 18.478], [-6.368, 13.726, 18.478], [-8.044, 15.882, 18.478], [-9.721, 18.037, 18.478], [-14.511, 10.852, 18.478], [-5.889, 17.558, 18.478], [-10.679, 10.373, 18.478], [-12.595, 10.613, 20.372], [-14.271, 12.768, 20.372], [-7.086, 7.978, 20.372], [-8.763, 10.134, 20.372], [-10.44, 12.289, 20.372], [-12.116, 14.445, 20.372], [-13.792, 16.6, 20.372], [-6.608, 11.81, 20.372], [-8.284, 13.966, 20.372], [-9.96, 16.121, 20.372], [-11.637, 18.277, 20.372], [-6.129, 15.642, 20.372], [-7.805, 17.798, 20.372]]}, "notes_on_the_results": {"warnings": ["The ceramic's top, from which the height is taken, is at its highest Nb, and 0.32 Å above the bare face's. Of the atoms in its outer 1 Å, 10 of 10 Nb have risen by 0.44 to 0.63 Å and 10 of 10 N have sunk by 0.19 to 0.32 Å.", "The ceramic itself would cleave for less than the work of adhesion, at 3.03 J/m²."]}, "run_times": ["search of a film's placings with PET-MAD (132 atoms): 102 s on 16 vCPUs (AMD EPYC).", "r²SCAN+rVV10 relaxation of a slab, 6 runs (52 to 132 atoms): 24 to 1,250 s each on 16 vCPUs (AMD EPYC, Intel Xeon)."]}